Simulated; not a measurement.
{"series": "Core levels after adsorption of Ti(OMe)4 on bare silicides and aluminides", "what_changes": "the compound", "about": "These values are gathered from the members' own records, and the series may have further members that aren't given here. A pair of members is compared in the methods that have both. The methods disagree on it if two put it in opposite orders, each by more than any stated margin, and it's otherwise too close to tell if one is within that margin. Signs are counted likewise. A percentage is null where the mean size is within the margin. Agreement between methods doesn't show that they're right.", "quantities": [{"quantity": "Ti 2p3/2 binding energy from the Fermi level, in eV", "methods_and_checks": ["Plane-wave PAW DFT in VASP 6.6.1, as the difference of total energies with and without a core hole, corrected on a surface for the hole's periodic images. Each functional takes the same structure, which r²SCAN+rVV10 in our DFT code relaxed, mostly from a learned potential's proposal. Each element's binding energies are tied to one measured line, so the functionals' agreement on their size shows little, and it's their changes between members that test them. The runs have a frozen core, and on our test molecules r²SCAN's 2p shifts of Al, Si, P and S were on average 6 to 7% larger than all-electron PySCF's, by up to 0.6 eV, and some metals' were off by as large a share or more. A small shift whose initial- and final-state parts nearly cancel can be off by a larger one. A member with unlike atoms of an element gives the sort that its note names. Unless the quantity names an element, that atom can be of another element from one member to the next, as the one that binds comes first. Outside metals each face has its own zero, its vacuum level, so a change of binding energy between faces includes that of their potentials, and spectra wouldn't show it as it stands. Members can differ in their site and coverage, and their own records have the known errors."], "members": [{"member": "bare CoSi₂(111), ending in a Si–Co–Si trilayer", "note": "2p3/2 of Ti in Ti(OMe)4, bonded to 4 O, and to Co of the surface; its own record has a doubt; its sort is unchecked against measurements. The runs have no spin, and for such a Ti cases with and without spin compare poorly.", "RPBE": 455.77, "PBEsol": 455.76}, {"member": "bare NiSi(010), in the setting Pnma, whose b is the shortest axis", "note": "2p3/2 of Ti in Ti(OMe)4, bonded to 4 O, and to 2 Ni of the surface; its own record has a doubt; its sort is unchecked against measurements. The runs have no spin, and for such a Ti cases with and without spin compare poorly.", "RPBE": 455.4, "PBEsol": 455.4}, {"member": "bare NiAl(110)", "note": "2p3/2 of Ti in Ti(OMe)4, bonded to 4 O, and to Ni of the surface; its own record has a doubt; its sort is unchecked against measurements. The runs have no spin, and for such a Ti cases with and without spin compare poorly.", "RPBE": 455.43, "PBEsol": 455.4}, {"member": "bare RuAl(110)", "note": "2p3/2 of Ti in Ti(OMe)4, bonded to 4 O, and to Ru of the surface; its own record has a doubt; its sort is unchecked against measurements. The runs have no spin, and for such a Ti cases with and without spin compare poorly.", "RPBE": 455.12, "PBEsol": 455.07}]}, {"quantity": "shift from free Ti(OMe)4's Ti bonded to 4 O, in eV", "methods_and_checks": ["Plane-wave PAW DFT in VASP 6.6.1, as the difference of total energies with and without a core hole, corrected on a surface for the hole's periodic images. Each functional takes the same structure, which r²SCAN+rVV10 in our DFT code relaxed, mostly from a learned potential's proposal. Each element's binding energies are tied to one measured line, so the functionals' agreement on their size shows little, and it's their changes between members that test them. The runs have a frozen core, and on our test molecules r²SCAN's 2p shifts of Al, Si, P and S were on average 6 to 7% larger than all-electron PySCF's, by up to 0.6 eV, and some metals' were off by as large a share or more. A small shift whose initial- and final-state parts nearly cancel can be off by a larger one. A member with unlike atoms of an element gives the sort that its note names. Unless the quantity names an element, that atom can be of another element from one member to the next, as the one that binds comes first. Outside metals each face has its own zero, its vacuum level, so a change of binding energy between faces includes that of their potentials, and spectra wouldn't show it as it stands. Members can differ in their site and coverage, and their own records have the known errors."], "members": [{"member": "bare CoSi₂(111), ending in a Si–Co–Si trilayer", "note": "2p3/2 of Ti in Ti(OMe)4, bonded to 4 O, and to Co of the surface; counted from free Ti(OMe)4's Ti bonded to 4 O; its own record has a doubt; its sort is unchecked against measurements. The runs have no spin, and for such a Ti cases with and without spin compare poorly.", "RPBE": -1.54, "PBEsol": -1.35}, {"member": "bare NiSi(010), in the setting Pnma, whose b is the shortest axis", "note": "2p3/2 of Ti in Ti(OMe)4, bonded to 4 O, and to 2 Ni of the surface; counted from free Ti(OMe)4's Ti bonded to 4 O; its own record has a doubt; its sort is unchecked against measurements. The runs have no spin, and for such a Ti cases with and without spin compare poorly.", "RPBE": -2.44, "PBEsol": -2.18}, {"member": "bare NiAl(110)", "note": "2p3/2 of Ti in Ti(OMe)4, bonded to 4 O, and to Ni of the surface; counted from free Ti(OMe)4's Ti bonded to 4 O; its own record has a doubt; its sort is unchecked against measurements. The runs have no spin, and for such a Ti cases with and without spin compare poorly.", "RPBE": -2.32, "PBEsol": -2.1}, {"member": "bare RuAl(110)", "note": "2p3/2 of Ti in Ti(OMe)4, bonded to 4 O, and to Ru of the surface; counted from free Ti(OMe)4's Ti bonded to 4 O; its own record has a doubt; its sort is unchecked against measurements. The runs have no spin, and for such a Ti cases with and without spin compare poorly.", "RPBE": -2.67, "PBEsol": -2.44}]}, {"quantity": "O 1s binding energy from the Fermi level, in eV", "methods_and_checks": ["Plane-wave PAW DFT in VASP 6.6.1, as the difference of total energies with and without a core hole, corrected on a surface for the hole's periodic images. Each functional takes the same structure, which r²SCAN+rVV10 in our DFT code relaxed, mostly from a learned potential's proposal. Each element's binding energies are tied to one measured line, so the functionals' agreement on their size shows little, and it's their changes between members that test them. The runs have a frozen core, and on our test molecules r²SCAN's 2p shifts of Al, Si, P and S were on average 6 to 7% larger than all-electron PySCF's, by up to 0.6 eV, and some metals' were off by as large a share or more. A small shift whose initial- and final-state parts nearly cancel can be off by a larger one. A member with unlike atoms of an element gives the sort that its note names. Unless the quantity names an element, that atom can be of another element from one member to the next, as the one that binds comes first. Outside metals each face has its own zero, its vacuum level, so a change of binding energy between faces includes that of their potentials, and spectra wouldn't show it as it stands. Members can differ in their site and coverage, and their own records have the known errors."], "members": [{"member": "bare CoSi₂(111), ending in a Si–Co–Si trilayer", "note": "1s of O in Ti(OMe)4, bonded to C and Ti, and to Si of the surface; its sort is unchecked against measurements", "r²SCAN": 532.83, "RPBE": 532.76, "PBEsol": 532.92}, {"member": "bare NiSi(010), in the setting Pnma, whose b is the shortest axis", "note": "1s of O in Ti(OMe)4, bonded to C and Ti, and to Si of the surface; its own record has a doubt; its sort is unchecked against measurements", "r²SCAN": 532.78, "RPBE": 532.7, "PBEsol": 532.85}, {"member": "bare NiAl(110)", "note": "1s of O in Ti(OMe)4, bonded to C and Ti, and to Al of the surface; its sort is unchecked against measurements", "r²SCAN": 531.82, "RPBE": 531.77, "PBEsol": 531.92}, {"member": "bare RuAl(110)", "note": "1s of O in Ti(OMe)4, bonded to C and Ti, and to Al of the surface; its sort is unchecked against measurements", "r²SCAN": 531.25, "RPBE": 531.23, "PBEsol": 531.37}], "agreement": {"margin": 0.1, "all methods": {"on_each_member's_sign": {"agree": 4, "disagree": 0}, "on_each_pair's_order": {"agree": 5, "disagree": 0, "too_close_to_tell": 1}}, "RPBE against r²SCAN": {"on_each_member's_sign": {"agree": 4, "disagree": 0}, "on_each_pair's_order": {"agree": 5, "disagree": 0, "too_close_to_tell": 1}, "mean_difference": -0.055, "mean_absolute_difference_as_percent_of_the_mean_size": 0.0, "mean_absolute_difference_in_changes_between_members_as_percent_of_their_mean_size": 3.5}, "PBEsol against r²SCAN": {"on_each_member's_sign": {"agree": 4, "disagree": 0}, "on_each_pair's_order": {"agree": 5, "disagree": 0, "too_close_to_tell": 1}, "mean_difference": 0.095, "mean_absolute_difference_as_percent_of_the_mean_size": 0.0, "mean_absolute_difference_in_changes_between_members_as_percent_of_their_mean_size": 2.8}}}, {"quantity": "shift from free Ti(OMe)4's O bonded to C and Ti, in eV", "methods_and_checks": ["Plane-wave PAW DFT in VASP 6.6.1, as the difference of total energies with and without a core hole, corrected on a surface for the hole's periodic images. Each functional takes the same structure, which r²SCAN+rVV10 in our DFT code relaxed, mostly from a learned potential's proposal. Each element's binding energies are tied to one measured line, so the functionals' agreement on their size shows little, and it's their changes between members that test them. The runs have a frozen core, and on our test molecules r²SCAN's 2p shifts of Al, Si, P and S were on average 6 to 7% larger than all-electron PySCF's, by up to 0.6 eV, and some metals' were off by as large a share or more. A small shift whose initial- and final-state parts nearly cancel can be off by a larger one. A member with unlike atoms of an element gives the sort that its note names. Unless the quantity names an element, that atom can be of another element from one member to the next, as the one that binds comes first. Outside metals each face has its own zero, its vacuum level, so a change of binding energy between faces includes that of their potentials, and spectra wouldn't show it as it stands. Members can differ in their site and coverage, and their own records have the known errors."], "members": [{"member": "bare CoSi₂(111), ending in a Si–Co–Si trilayer", "note": "1s of O in Ti(OMe)4, bonded to C and Ti, and to Si of the surface; counted from free Ti(OMe)4's O bonded to C and Ti; its sort is unchecked against measurements", "r²SCAN": 1.22, "RPBE": 1.04, "PBEsol": 1.12}, {"member": "bare NiSi(010), in the setting Pnma, whose b is the shortest axis", "note": "1s of O in Ti(OMe)4, bonded to C and Ti, and to Si of the surface; counted from free Ti(OMe)4's O bonded to C and Ti; its own record has a doubt; its sort is unchecked against measurements", "r²SCAN": 0.61, "RPBE": 0.47, "PBEsol": 0.59}, {"member": "bare NiAl(110)", "note": "1s of O in Ti(OMe)4, bonded to C and Ti, and to Al of the surface; counted from free Ti(OMe)4's O bonded to C and Ti; its sort is unchecked against measurements", "r²SCAN": -0.25, "RPBE": -0.38, "PBEsol": -0.26}, {"member": "bare RuAl(110)", "note": "1s of O in Ti(OMe)4, bonded to C and Ti, and to Al of the surface; counted from free Ti(OMe)4's O bonded to C and Ti; its sort is unchecked against measurements", "r²SCAN": -0.9, "RPBE": -0.96, "PBEsol": -0.83}], "agreement": {"margin": 0.1, "all methods": {"on_each_member's_sign": {"agree": 4, "disagree": 0}, "on_each_pair's_order": {"agree": 6, "disagree": 0}}, "RPBE against r²SCAN": {"on_each_member's_sign": {"agree": 4, "disagree": 0}, "on_each_pair's_order": {"agree": 6, "disagree": 0}, "mean_difference": -0.127, "mean_absolute_difference_as_percent_of_the_mean_size": 17.1, "mean_absolute_difference_in_changes_between_members_as_percent_of_their_mean_size": 5.1}, "PBEsol against r²SCAN": {"on_each_member's_sign": {"agree": 4, "disagree": 0}, "on_each_pair's_order": {"agree": 6, "disagree": 0}, "mean_difference": -0.015, "mean_absolute_difference_as_percent_of_the_mean_size": 6.7, "mean_absolute_difference_in_changes_between_members_as_percent_of_their_mean_size": 7.2}}}, {"quantity": "C 1s binding energy from the Fermi level, in eV", "methods_and_checks": ["Plane-wave PAW DFT in VASP 6.6.1, as the difference of total energies with and without a core hole, corrected on a surface for the hole's periodic images. Each functional takes the same structure, which r²SCAN+rVV10 in our DFT code relaxed, mostly from a learned potential's proposal. Each element's binding energies are tied to one measured line, so the functionals' agreement on their size shows little, and it's their changes between members that test them. The runs have a frozen core, and on our test molecules r²SCAN's 2p shifts of Al, Si, P and S were on average 6 to 7% larger than all-electron PySCF's, by up to 0.6 eV, and some metals' were off by as large a share or more. A small shift whose initial- and final-state parts nearly cancel can be off by a larger one. A member with unlike atoms of an element gives the sort that its note names. Unless the quantity names an element, that atom can be of another element from one member to the next, as the one that binds comes first. Outside metals each face has its own zero, its vacuum level, so a change of binding energy between faces includes that of their potentials, and spectra wouldn't show it as it stands. Members can differ in their site and coverage, and their own records have the known errors."], "members": [{"member": "bare CoSi₂(111), ending in a Si–Co–Si trilayer", "note": "1s of C in Ti(OMe)4, bonded to 3 H and O; its sort is unchecked against measurements", "r²SCAN": 286.6, "RPBE": 286.51, "PBEsol": 286.49}, {"member": "bare NiSi(010), in the setting Pnma, whose b is the shortest axis", "note": "1s of C in Ti(OMe)4, bonded to 3 H and O; its own record has a doubt; its sort is unchecked against measurements", "r²SCAN": 286.84, "RPBE": 286.74, "PBEsol": 286.69}, {"member": "bare NiAl(110)", "note": "1s of C in Ti(OMe)4, bonded to 3 H and O; its sort is unchecked against measurements", "r²SCAN": 286.4, "RPBE": 286.33, "PBEsol": 286.28}, {"member": "bare RuAl(110)", "note": "1s of C in Ti(OMe)4, bonded to 3 H and O; the mean of 3 at 285.92 and 1 at 285.86 in r²SCAN; its sort is unchecked against measurements", "r²SCAN": 285.91, "RPBE": 285.85, "PBEsol": 285.79}], "agreement": {"margin": 0.1, "all methods": {"on_each_member's_sign": {"agree": 4, "disagree": 0}, "on_each_pair's_order": {"agree": 6, "disagree": 0}}, "RPBE against r²SCAN": {"on_each_member's_sign": {"agree": 4, "disagree": 0}, "on_each_pair's_order": {"agree": 6, "disagree": 0}, "mean_difference": -0.08, "mean_absolute_difference_as_percent_of_the_mean_size": 0.0, "mean_absolute_difference_in_changes_between_members_as_percent_of_their_mean_size": 4.7}, "PBEsol against r²SCAN": {"on_each_member's_sign": {"agree": 4, "disagree": 0}, "on_each_pair's_order": {"agree": 6, "disagree": 0}, "mean_difference": -0.125, "mean_absolute_difference_as_percent_of_the_mean_size": 0.0, "mean_absolute_difference_in_changes_between_members_as_percent_of_their_mean_size": 4.0}}}, {"quantity": "shift from free Ti(OMe)4's C bonded to 3 H and O, in eV", "methods_and_checks": ["Plane-wave PAW DFT in VASP 6.6.1, as the difference of total energies with and without a core hole, corrected on a surface for the hole's periodic images. Each functional takes the same structure, which r²SCAN+rVV10 in our DFT code relaxed, mostly from a learned potential's proposal. Each element's binding energies are tied to one measured line, so the functionals' agreement on their size shows little, and it's their changes between members that test them. The runs have a frozen core, and on our test molecules r²SCAN's 2p shifts of Al, Si, P and S were on average 6 to 7% larger than all-electron PySCF's, by up to 0.6 eV, and some metals' were off by as large a share or more. A small shift whose initial- and final-state parts nearly cancel can be off by a larger one. A member with unlike atoms of an element gives the sort that its note names. Unless the quantity names an element, that atom can be of another element from one member to the next, as the one that binds comes first. Outside metals each face has its own zero, its vacuum level, so a change of binding energy between faces includes that of their potentials, and spectra wouldn't show it as it stands. Members can differ in their site and coverage, and their own records have the known errors."], "members": [{"member": "bare CoSi₂(111), ending in a Si–Co–Si trilayer", "note": "1s of C in Ti(OMe)4, bonded to 3 H and O; counted from free Ti(OMe)4's C bonded to 3 H and O; its sort is unchecked against measurements", "r²SCAN": -0.06, "RPBE": -0.27, "PBEsol": -0.21}, {"member": "bare NiSi(010), in the setting Pnma, whose b is the shortest axis", "note": "1s of C in Ti(OMe)4, bonded to 3 H and O; counted from free Ti(OMe)4's C bonded to 3 H and O; its own record has a doubt; its sort is unchecked against measurements", "r²SCAN": -0.39, "RPBE": -0.56, "PBEsol": -0.48}, {"member": "bare NiAl(110)", "note": "1s of C in Ti(OMe)4, bonded to 3 H and O; counted from free Ti(OMe)4's C bonded to 3 H and O; its sort is unchecked against measurements", "r²SCAN": -0.72, "RPBE": -0.88, "PBEsol": -0.8}, {"member": "bare RuAl(110)", "note": "1s of C in Ti(OMe)4, bonded to 3 H and O; the mean of 3 at -1.29 and 1 at -1.34 in r²SCAN; counted from free Ti(OMe)4's C bonded to 3 H and O; its sort is unchecked against measurements", "r²SCAN": -1.3, "RPBE": -1.41, "PBEsol": -1.3}], "agreement": {"margin": 0.1, "all methods": {"on_each_member's_sign": {"agree": 3, "disagree": 0, "too_close_to_tell": 1}, "on_each_pair's_order": {"agree": 6, "disagree": 0}}, "RPBE against r²SCAN": {"on_each_member's_sign": {"agree": 3, "disagree": 0, "too_close_to_tell": 1}, "on_each_pair's_order": {"agree": 6, "disagree": 0}, "mean_difference": -0.162, "mean_absolute_difference_as_percent_of_the_mean_size": 26.3, "mean_absolute_difference_in_changes_between_members_as_percent_of_their_mean_size": 7.7}, "PBEsol against r²SCAN": {"on_each_member's_sign": {"agree": 3, "disagree": 0, "too_close_to_tell": 1}, "on_each_pair's_order": {"agree": 6, "disagree": 0}, "mean_difference": -0.08, "mean_absolute_difference_as_percent_of_the_mean_size": 13.0, "mean_absolute_difference_in_changes_between_members_as_percent_of_their_mean_size": 11.4}}}, {"quantity": "shift from the substrate's own line, of a surface atom that the species has changed, in eV", "methods_and_checks": ["Plane-wave PAW DFT in VASP 6.6.1, as the difference of total energies with and without a core hole, corrected on a surface for the hole's periodic images. Each functional takes the same structure, which r²SCAN+rVV10 in our DFT code relaxed, mostly from a learned potential's proposal. Each element's binding energies are tied to one measured line, so the functionals' agreement on their size shows little, and it's their changes between members that test them. The runs have a frozen core, and on our test molecules r²SCAN's 2p shifts of Al, Si, P and S were on average 6 to 7% larger than all-electron PySCF's, by up to 0.6 eV, and some metals' were off by as large a share or more. A small shift whose initial- and final-state parts nearly cancel can be off by a larger one. A member with unlike atoms of an element gives the sort that its note names. Unless the quantity names an element, that atom can be of another element from one member to the next, as the one that binds comes first. Outside metals each face has its own zero, its vacuum level, so a change of binding energy between faces includes that of their potentials, and spectra wouldn't show it as it stands. Members can differ in their site and coverage, and their own records have the known errors."], "members": [{"member": "bare CoSi₂(111), ending in a Si–Co–Si trilayer", "note": "2p3/2 of surface Co bonded to 7 Si, and to Ti of the species; its sort is unchecked against measurements", "r²SCAN": 0.31, "RPBE": 0.28, "PBEsol": 0.27}, {"member": "bare NiSi(010), in the setting Pnma, whose b is the shortest axis", "note": "2p3/2 of surface Ni bonded to 4 Si, and to Ti of the species; its own record has a doubt; its sort is unchecked against measurements", "r²SCAN": -0.25, "RPBE": -0.25, "PBEsol": -0.26}, {"member": "bare NiAl(110)", "note": "2p3/2 of surface Ni bonded to 6 Al and 4 Ni, and to Ti of the species; its sort is unchecked against measurements", "r²SCAN": 0.52, "RPBE": 0.46, "PBEsol": 0.43}, {"member": "bare RuAl(110)", "note": "3d5/2 of surface Ru bonded to 6 Al and 4 Ru, and to O of the species; its sort is unchecked against measurements", "r²SCAN": 0.18, "RPBE": 0.16, "PBEsol": 0.18}], "agreement": {"margin": 0.1, "all methods": {"on_each_member's_sign": {"agree": 4, "disagree": 0}, "on_each_pair's_order": {"agree": 5, "disagree": 0, "too_close_to_tell": 1}}, "RPBE against r²SCAN": {"on_each_member's_sign": {"agree": 4, "disagree": 0}, "on_each_pair's_order": {"agree": 6, "disagree": 0}, "mean_difference": -0.0275, "mean_absolute_difference_as_percent_of_the_mean_size": 8.7, "mean_absolute_difference_in_changes_between_members_as_percent_of_their_mean_size": 7.8}, "PBEsol against r²SCAN": {"on_each_member's_sign": {"agree": 4, "disagree": 0}, "on_each_pair's_order": {"agree": 5, "disagree": 0, "too_close_to_tell": 1}, "mean_difference": -0.035, "mean_absolute_difference_as_percent_of_the_mean_size": 11.1, "mean_absolute_difference_in_changes_between_members_as_percent_of_their_mean_size": 12.3}}}]}